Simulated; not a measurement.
{"formula": "CuNiF4", "space_group": "Cmmm", "property": "relaxed structure and formation energy", "method": {"name": "r²SCAN+U (U = 3 eV on Cu and 2.4 eV on Ni)", "program": "dft", "known_error": "On oxides, oxysalts and halides of mono- and divalent Cu in our tests, each left out of the fit of its elements' energies, it missed measured formation enthalpies by 0.02 eV per atom on average. Its competing phases and elements may have used any of our builds. Put on one zero, their energies agreed within 0.13 meV per atom in nine of ten, but about one magnetic run in fifty ended in another state."}, "notes": ["A learned potential took the relaxation's first steps, and DFT finished it. No distortion of lower symmetry was looked for, except any that an order of spins or orbitals brings, so the crystal may be unstable against one.", "The hull is built from a list of measured and predicted phases of these elements, in the same method. Most of those were relaxed by a learned potential and then loosely by DFT, which in a few left the potential's cell as it was.", "The energies of the metals with a U, and of O₂, F₂ and Cl₂, each have a shift that is fitted to measured formation enthalpies.", "In our tests on fluorides of Cr and Co, the method favoured the metal's higher valence by about 0.2 eV per metal atom, which bears on the energy above the hull.", "A label such as F1 counts that element's sites, in the structure's order.", "The formation energy is relative to Cu's fitted energy, Ni's fitted energy and F₂'s fitted energy.", "In our tests on five chlorides and bromides, the gap in r²SCAN with a U was up to 1.5 eV too narrow. We have tested no fluoride, whose gap may be several eV too narrow.", "r²SCAN+U can choose the wrong magnetic order, or give one to a crystal that really has none.", "Where Cu is beyond divalent, the gap and the moments can be false: r²SCAN with a U gave both to LaCuO₃, whose films are paramagnetic metals (Wang et al., arXiv:2504.07369, 2025)."], "caution": "Some of these results are doubtful; see the notes after them.", "values": {"formation_energy_eV_per_atom": -2.075, "energy_above_hull_meV_per_atom": 18, "band_gap_eV": 2.1, "gap_is_direct": false, "least_direct_gap_eV": 2.11, "density_g_per_cm3": 4.93, "volume_Å3_per_atom": 11.12, "magnetic_order": "ferrimagnetic", "kind_of_order_is_decided_in_this_method": true, "net_moment_μB_per_formula_unit": 1.0, "dimensions_of_bonding": 3, "is_polar": false, "nearest_neighbours_Å": {"Cu–F": 1.91, "Ni–F": 1.96}, "neighbours": {"Cu": "6 F (2 at 1.91 and 4 at 2.07 Å) [CuF₆ octahedron, angles 80 to 100°]", "Ni": "6 F (2 at 1.96 and 4 at 2.04 Å) [NiF₆ octahedron, angles 78 to 102°]", "F1": "1 Cu at 1.91 Å and 2 Ni at 2.04 Å", "F2": "1 Ni at 1.96 Å and 2 Cu at 2.07 Å"}, "shortest_distances_of_other_pairs_Å": {"Cu–Cu": 3.17, "Ni–Ni": 3.17, "Cu–Ni": 3.56}, "lowest_mixture_of_other_formulas": [{"formula": "CuF2", "space_group": "P2_1/c", "share_of_atoms": 0.5, "formation_energy_eV_per_atom": -1.878, "structure_is_from": "the Materials Project"}, {"formula": "NiF2", "space_group": "P4_2/mnm", "share_of_atoms": 0.5, "formation_energy_eV_per_atom": -2.309, "structure_is_from": "the Materials Project"}], "energy_above_that_mixture_meV_per_atom": 18}, "structure": {"cell": {"a": 6.387, "b": 6.599, "c": 3.166}, "sites": [["Cu", "2a", 0, 0, 0], ["Ni", "2c", 0.5, 0, 0.5], ["F", "4g", 0.2984, 0, 0], ["F", "4j", 0, 0.2027, 0.5]], "relaxed_in": "r²SCAN+U (U = 3 eV on Cu and 2.4 eV on Ni)", "before_relaxation": {"source": "a calculated one from the Open Quantum Materials Database", "space_group": "Cmmm", "cell": {"a": 6.458, "b": 6.464, "c": 3.078}, "sites": [["Cu", "2a", 0, 0, 0], ["Ni", "2c", 0.5, 0, 0.5], ["F", "4g", 0.304, 0, 0], ["F", "4j", 0, 0.203, 0.5]]}}, "notes_on_the_results": {"notes": ["Through its 6 F, Cu shares edges with 2 Cu, and corners with 8 Ni. Through its 6 F, Ni shares edges with 2 Ni, and corners with 8 Cu.", "Another structure of this formula, one built by analogy with a form of LiCoF₄, in space group P2_1/c, lies 17 meV per atom below the crystal. That structure has a formation energy of −2.092 eV per atom and 11.2 Å³ per atom, and is listed with 12 atoms in its primitive cell. On its own mesh of k-points, that structure's gap is 2.8 eV in r²SCAN+U (a full calculation may find another magnetic order, and a gap that differs by about 1 eV).", "Occupations of the d shells' natural orbitals, out of 1 for each spin, with U = 3 eV on Cu and 2.4 eV on Ni: Cu, majority 1.00, 0.99 × 4 and minority 1.00 × 4, 0.18; Ni, majority 1.00 × 4, 0.99 and minority 1.00 × 3, 0.11, 0.09.", "The electrons with a U may settle in several states, and this is the lowest that a search found in this cell.", "The band gap is indirect, from Γ to the zone-boundary point k = (0, 1, 0). Both edges of the gap belong to the majority spin. The least direct gap within one spin lies at the zone-boundary point k = (0, 1, 0). Here k is in the reciprocal axes of the conventional cell."]}, "run_times": {"relaxation_and_ground_state": ["The learned potential PET-OMat, first guess at the structure, which DFT may not use (6 atoms): 8 s on 4 vCPUs (Intel Xeon).", "r²SCAN+U single point, 16 runs: from 5 s (6 atoms, 128 k-points, light settings) to 24 s (24 atoms, 32 k-points, spin-polarised, light settings) on 4 vCPUs (AMD EPYC), summing to 2.9 min.", "r²SCAN+U single point (24 atoms, 32 k-points, spin-polarised, light settings): 9 s on 16 vCPUs (AMD EPYC).", "r²SCAN+U search for the lowest filling of the orbitals, 2 runs (6 atoms, 54 k-points, spin-polarised, light settings): 6 to 11 s each on 4 vCPUs (AMD EPYC).", "r²SCAN+U relaxation (6 atoms, 128 k-points, spin-polarised, 5 steps): 9 s on 4 vCPUs (AMD EPYC).", "r²SCAN+U relaxation (6 atoms, 512 k-points, spin-polarised, 5 steps): 11 s on 16 vCPUs (AMD EPYC).", "r²SCAN+U single point with band energies, 2 runs (6 atoms, 512 k-points, spin-polarised): 13 s (bands at 8 k-points) and 18 s (bands at 154 k-points) on 4 vCPUs (AMD EPYC).", "Together these used 21 vCPU-minutes."]}}